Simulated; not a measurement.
{"formula": "CaBiCr2O8", "space_group": "F222", "property": "band gap", "method": {"name": "HSE06, without phonons or spin–orbit coupling", "program": "dft", "known_error": "In our tests on 44 magnetic insulators of 3d metals, HSE06 missed the measured gap, mostly an edge of absorption, by 0.7 eV on average, and was usually too wide."}, "notes": ["Those differ slightly, which adds to the error of any difference between the runs, and can by itself fail a check.", "The least direct gap is taken within one spin.", "Spin–orbit coupling, which is left out, may narrow or close this gap.", "In our tests on 266 insulators with bismuth, it took 0.45 eV off the gap in the median, and up to 1.7.", "HSE06's band edges were sought on its k-mesh, at points where the ground state's bands lie at or near their edges, and where its own levels pointed to a narrower gap. So a place that symmetry doesn't fix is usually taken from those bands, and is only rough.", "HSE06 can hold up moments and open a false gap in a compound that is really a metal, as many with one d electron or a mixed valence are.", "HSE06 with spin–orbit coupling isn't set up here for magnets.", "Coordinates of k are in the reciprocal axes of the conventional cell.", "The remaining notes are on the crystal's structure and ground state.", "r²SCAN+U can choose the wrong magnetic order, or give one to a crystal that really has none.", "With a U, an order of the d orbitals can distort a crystal far more than it really does."], "caution": "The crystal's structure or ground state is in some doubt; see the notes after the results.", "values": {"band_gap_eV": 0.99, "gap_type": "indirect", "valence_top_at": "near k = (0.25, 0, 0)", "conduction_bottom_at": "zone-boundary point k = (0.5, 0.5, 0.5)", "least_direct_gap_eV": 1.08, "least_direct_gap_at": "near k = (0.4, 0.01, 0.04)", "band_gap_with_spin_orbit_eV": null, "sizes_of_the_largest_moments_within_atomic_spheres_μB": {"Cr": 0.75}}, "structure": {"cell": {"a": 6.337, "b": 10.206, "c": 10.271}, "sites": [["Ca", "4a", 0, 0, 0], ["Bi", "4d", 0.25, 0.25, 0.75], ["Cr", "4b", 0, 0, 0.5], ["Cr", "4c", 0.25, 0.25, 0.25], ["O", "16k", 0.0865, 0.1599, 0.1612], ["O", "16k", 0.1646, 0.0926, 0.5889]], "relaxed_in": "r²SCAN+U (U = 1 eV on Cr)", "starting_structure": "a calculated one from the Alexandria database"}, "ground_state": {"method": "r²SCAN+U", "program": "dft", "energy_above_hull_meV_per_atom": 49, "band_gap_eV": 0.0, "band_gap_with_spin_orbit_eV": 0.0, "magnetic_order": "ferromagnetic"}, "notes_on_the_results": {"notes": ["Both edges belong to the majority spin.", "The structure was relaxed as a metal's, since r²SCAN+U leaves it no gap.", "The remaining notes are on the crystal's structure and ground state.", "The crystal's structure is within 0.1 Å of space group I-4m2.", "The crystal's relaxation began in space group I-4m2 with 12 atoms in the primitive cell, and didn't keep that symmetry.", "The crystal comes out as a metal with its U, which suits insulators: a U favours moments, and an order of charges or orbitals that would open a gap can be missed."]}, "run_times": {"this_property": ["HSE06 single point with band energies, 4 runs (12 atoms, 105 k-points, spin-polarised): from 2.3 min (bands at 17 k-points) to 2.6 min (bands at 12 k-points) on 16 vCPUs (AMD EPYC), summing to 9.6 min.", "PBEsol+U single point, 2 runs (12 atoms, 3×3×3 k-mesh, spin-polarised): 11 to 12 s each on 4 vCPUs (AMD EPYC).", "PBEsol+U search for the lowest filling of the orbitals (12 atoms, 3×3×3 k-mesh, spin-polarised, light settings): 93 s on 4 vCPUs (AMD EPYC).", "HSE06 single point with band energies (12 atoms, 105 k-points, bands at 12 k-points, spin-polarised): 9.6 min on 16 vCPUs (AMD EPYC).", "Together these used 5.2 vCPU-hours."]}}